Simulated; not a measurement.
{"formula": "ScTeS", "space_group": "Cmcm", "property": "relaxed structure and formation energy", "method": {"name": "r²SCAN+rVV10", "program": "dft", "known_error": "On compounds with a large volume per atom in our tests, it missed measured formation enthalpies by 0.06 eV per atom and volumes by 1.7% on average. Its competing phases and elements may have used any of our builds. Put on one zero, their energies agreed within 0.13 meV per atom in nine of ten, but about one magnetic run in fifty ended in another state."}, "notes": ["A learned potential took the relaxation's first steps, and DFT finished it. No distortion of lower symmetry was looked for, except any that an order of spins or orbitals brings, so the crystal may be unstable against one.", "The values with spin–orbit coupling rest on a further run, with no atom moved. All the others leave it out.", "The hull is built from a list of measured and predicted phases of these elements, in the same method. Most of those were relaxed by a learned potential and then loosely by DFT, which in a few left the potential's cell as it was.", "In our tests the cohesive energies of 22 transition metals missed by 0.4 eV per atom on average, and a compound carries its elements' errors in proportion.", "The states at the Fermi level are averaged over about 0.1 eV.", "The formation energy is relative to hcp Sc (ferromagnetic in r²SCAN+rVV10, unlike the real metal; the moments lower that metal by about 40 meV per Sc atom), trigonal Te and orthorhombic S₈.", "Our list of phases has no other structure of this formula, so none was compared."], "values": {"formation_energy_eV_per_atom": -1.539, "energy_above_hull_meV_per_atom": 92, "cohesive_energy_eV_per_atom": 4.8, "band_gap_eV": 0.0, "states_at_fermi_level_per_eV_per_atom": 0.26, "unenhanced_sommerfeld_coefficient_mJ_per_K2_per_mol_of_atoms": 0.61, "density_g_per_cm3": 4.54, "volume_Å3_per_atom": 24.93, "magnetic_order": "none", "formation_energy_with_spin_orbit_eV_per_atom": -1.536, "band_gap_with_spin_orbit_eV": 0.0, "states_at_fermi_level_with_spin_orbit_per_eV_per_atom": 0.26, "dimensions_of_bonding": 3, "is_polar": false, "nearest_neighbours_Å": {"Sc–S": 2.57, "Te–Te": 2.85}, "neighbours": {"Sc": "4 S (2 at 2.57 and 2 at 2.61 Å) and 2 Te at 2.97 Å [ScS₄Te₂ octahedron, angles 84 to 101°]", "Te": "2 Te at 2.85 Å and 2 Sc at 2.97 Å", "S": "4 Sc (2 at 2.57 and 2 at 2.61 Å)"}, "shortest_distances_of_other_pairs_Å": {"Sc–Sc": 3.67}, "lowest_mixture_of_other_formulas": [{"formula": "Sc2S3", "space_group": "Fddd", "share_of_atoms": 0.556, "formation_energy_eV_per_atom": -2.215, "structure_is_from": "the Materials Project"}, {"formula": "Sc2Te3", "space_group": "Fddd", "share_of_atoms": 0.278, "formation_energy_eV_per_atom": -1.442, "structure_is_from": "the Materials Project"}, {"formula": "Te", "share_of_atoms": 0.167}], "energy_above_that_mixture_meV_per_atom": 92}, "structure": {"cell": {"a": 3.973, "b": 14.435, "c": 5.215}, "sites": [["Sc", "4c", 0, 0.1925, 0.25], ["Te", "4c", 0, 0.5398, 0.25], ["S", "4c", 0, 0.8059, 0.25]], "relaxed_in": "r²SCAN+rVV10", "before_relaxation": {"source": "a calculated one from the Alexandria database", "space_group": "Cmcm", "cell": {"a": 3.986, "b": 14.647, "c": 5.241}, "sites": [["Sc", "4c", 0, 0.1935, 0.25], ["Te", "4c", 0, 0.5402, 0.25], ["S", "4c", 0, 0.8051, 0.25]]}}, "notes_on_the_results": {"notes": ["Through its 2 Te and 4 S, Sc shares edges with 6 Sc, and corners with 2 Sc (Sc–S–Sc 179°).", "No lower state came from starting with parallel spins.", "Its electrons could fill whole bands, but these overlap the next by at least 1.60 eV."]}, "run_times": {"relaxation_and_ground_state": ["The learned potential PET-MAD, first guess at the structure, which DFT may not use (6 atoms): 16 s on 4 vCPUs (AMD EPYC).", "r²SCAN+rVV10 single point, 5 runs (6 atoms): from 7 s (216 k-points, light settings) to 20 s (72 k-points, spin-polarised) on 4 vCPUs (AMD EPYC), summing to 66 s.", "r²SCAN+rVV10 relaxation, 2 runs (6 atoms): 12 s (270 k-points, 7 steps) and 15 s (640 k-points, 6 steps) on 16 vCPUs.", "r²SCAN+rVV10 single point with band energies (6 atoms, 320 k-points, bands at 284 k-points): 8 s on 16 vCPUs (AMD EPYC).", "r²SCAN+rVV10 single point with density of states (6 atoms, 144 k-points, 1,152-point k-mesh for the density of states): 8 s on 16 vCPUs (AMD EPYC).", "r²SCAN+rVV10+SOC single point with density of states (6 atoms, 144 k-points, 1,152-point k-mesh for the density of states): 13 s on 16 vCPUs (AMD EPYC).", "Together these used 20 vCPU-minutes."]}}